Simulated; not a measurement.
{"formula": "TlCaFe2Br8", "space_group": "P1", "property": "refractive index and optical absorption", "method": {"name": "r²SCAN+U+rVV10 by independent particles, moved to HSE06's gap, without excitons, local fields, phonons or spin–orbit coupling", "program": "dft", "known_error": "We have no test on magnets, and in our tests on 54 other crystals with direct gaps over 1.2 eV, it missed the refractive index measured below the gap by 3% on average."}, "notes": ["In a magnet one shift for all transitions is crude, and those within an ion's own shell, which colour many such crystals, are missing. If p, d or f levels of Tl form a band edge, spin–orbit coupling mixes them, which can brighten a weak or forbidden transition, though not one that parity forbids.", "The onsets share the error of HSE06's gap. In our tests on 44 magnetic insulators of 3d metals, HSE06 missed the measured gap, mostly an edge of absorption, by 0.7 eV on average, and was usually too wide.", "Coordinates of k are in the reciprocal axes of the conventional cell.", "The remaining notes are on the crystal's structure and ground state.", "In our tests on five chlorides and bromides, the gap in r²SCAN with a U was up to 1.5 eV too narrow.", "r²SCAN+U+rVV10 can choose the wrong magnetic order, or give one to a crystal that really has none.", "With a U, an order of the d orbitals can distort a crystal far more than it really does."], "caution": "The crystal's structure or ground state is in some doubt; see the notes after the results.", "values": {"refractive_index_at_long_wavelengths": 1.93, "electronic_permittivity": 3.74, "refractive_index_at_589_nm": 2.05, "refractive_index_at_589_nm_by_polarisation": {"along b": 2.02, "nearly perpendicular to the bc plane": 2.03, "nearly perpendicular to the ab plane": 2.1}, "birefringence_at_long_wavelengths": 0.04, "birefringence_at_589_nm": 0.081, "abbe_number": null, "onset_of_direct_absorption_at_1_per_μm_eV": 2.4, "onset_above_band_gap_eV": 0.93, "onset_of_direct_absorption_at_10_per_μm_eV": 3.29, "direct_absorption_at_589_nm_per_μm": 0, "efficiency_of_an_ideal_solar_cell_0.5_μm_thick_by_direct_absorption_percent": 7.6}, "structure": {"cell": {"a": 6.713, "b": 6.775, "c": 9.731, "alpha": 90.14, "beta": 91.68, "gamma": 119.08}, "sites": [["Tl", "1a", 0, 0, 0], ["Ca", "1a", 0.9027, 0.9407, 0.5579], ["Fe", "1a", 0.2211, 0.5993, 0.2964], ["Fe", "1a", 0.5919, 0.2871, 0.8103], ["Br", "1a", 0.2114, 0.5972, 0.0581], ["Br", "1a", 0.2333, 0.2708, 0.3692], ["Br", "1a", 0.2503, 0.9353, 0.7245], ["Br", "1a", 0.5472, 0.2499, 0.0545], ["Br", "1a", 0.5468, 0.9362, 0.375], ["Br", "1a", 0.5852, 0.6313, 0.7387], ["Br", "1a", 0.8841, 0.591, 0.3714], ["Br", "1a", 0.9403, 0.2964, 0.7282]], "relaxed_in": "r²SCAN+U+rVV10 (U = 2.5 eV on Fe)", "starting_structure": "a calculated one from the Alexandria database"}, "ground_state": {"method": "r²SCAN+U+rVV10", "program": "dft", "energy_above_hull_meV_per_atom": 69, "magnetic_order": "ferrimagnetic", "kind_of_order_is_decided_in_this_method": false}, "notes_on_the_results": {"notes": ["Every transition is moved up by 0.74 eV, which makes the least direct gap 2.35 eV, as in HSE06. The band gap in HSE06 is 1.46 eV, and without a phonon or the flip of a spin nothing is absorbed between the two.", "The transition across r²SCAN+U+rVV10's least direct gap, at a point near k = (−0.36, 0.63, 0.18), is forbidden or nearly so: its Kane energy 2|p|²/m is under 0.01 eV. No transition at that point up to 3.0 eV higher has a mean Kane energy of 1 eV.", "The polarisations' onsets lie close together: their spread, from where one reaches 1 per μm to where all do, is 0.05 eV.", "Up to 9 eV, the mean ε₂, smoothed by 0.1 eV, has peaks of 0.65 at 2.6 eV, 1.9 at 3.5 eV, 1.1 at 4.3 eV and 5.0 at 6.4 eV.", "The mean index rises by 0.1386 from 656 to 486 nm, for an Abbe number of 7.6, which doesn't count, since the crystal absorbs at or near those wavelengths.", "Sunlight (AM1.5G) offers 30.3 mA/cm² above the band gap of 1.46 eV, of which a film 500 nm thick on a mirror, with no reflection at its front, absorbs 7.3 by direct transitions. With only the radiative loss of a perfect absorber with that gap, a film's efficiency would be 7.6%.", "The remaining notes are on the crystal's structure and ground state.", "The crystal's relaxation moved far from the starting structure.", "The crystal's relaxation began in space group P-3 with 12 atoms in the primitive cell, and didn't keep that symmetry.", "The magnetic order is undecided, since the lowest states are too close to rank with confidence."]}, "run_times": {"this_property": ["HSE06 single point with band energies (12 atoms, 18 k-points, bands at 8 k-points, spin-polarised): 98 s on 16 vCPUs (Intel Xeon).", "r²SCAN+U+rVV10 single point with independent-particle optics (12 atoms, 120 k-points, 138 bands, k·p interpolation between the k-points, spin-polarised): 4.0 min on 16 vCPUs (Intel Xeon).", "r²SCAN+U+rVV10 single point with independent-particle optics (12 atoms, 120 k-points, 1 k-point for the optics, 39 empty bands, spin-polarised): 4.9 min on 16 vCPUs (Intel Xeon).", "Together these used 2.8 vCPU-hours."]}}